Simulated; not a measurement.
{"title": "the first reaction of F₂ near the Si–Ge back bond of (*Ge)₂(*GeH)SiH, on Si(100)-(2×1), with one H on each dimer atom", "sort": "an etchant's first reaction at a bond", "process": "chemical etching, by neutral molecules or atoms in a vacuum, with no ions, light or solvent", "equation": "the surface + F₂(g) → F (on a further Si45 and a further Si53) + F (on the site's own Si49), with the surface's Si45–Si53 and Si49–Ge52 parted", "notation": "A star marks an atom that is bound to the rest of the solid, a dot a dangling bond, and (g) one molecule or atom in the gas.", "surface": "Si(100)-(2×1), with one H on each dimer atom. Ge took the place of three of the Si atoms that bind the reacting atom to the solid.", "molecules": ["F₂, fluorine"], "method": {"slab": "The slab was cut from the bulk crystal, with 7 atomic layers and an H-capped back. The lowest 2 layers and their H are held. For this record DFT relaxed all but the 32 held atoms of the slab's 80 (Ge₃Si₅₃H₂₄), in a periodic cell of 10.87 by 10.87 Å at 90° (1.18 nm²) that is 25 Å high.", "dft": "Plane-wave PAW DFT, with a cutoff of 570 eV (around which the plane waves fade out), a 2×2 mesh of k-points shifted from Γ by 0.5 and 0.5 of a step, Gaussian smearing of 0.01 eV and a dipole correction. Each gas is one molecule in a box, at the same cutoff. Structures were converged on r²SCAN+rVV10's own forces, to 0.03 eV/Å unless a doubt says otherwise, by our optimiser, in which a learned potential only chooses the next point. Each energy is then a single point with a search for lower electronic states, magnetic ones included. The values in HSE06-D3(BJ), rev-vdW-DF2, RPBE and ωB97M-V are such single points on r²SCAN+rVV10's structures, and not those methods' own minima or saddles. RPBE has no dispersion term, so can put a state that dispersion binds, as it does a large adsorbed molecule, far too high.", "search": "Paths were searched with the potential PET-MAD (PET-MAD-S 1.6, learned from r²SCAN without spin), with D3(BJ) added. From 5 choices of reacting atoms it relaxed 80 poses with the bonds half made, tried to climb from 16 of them to saddles, and drove the bonds from 10 other starts, and found 10 paths, repeats included. The choices were of these sorts: end on; side on. One of the lowest paths was then tried in DFT. A lower path, or another reaction altogether, may exist. Any barrier between the gas and the path's start wasn't searched for in DFT. Beside those counts, a second search from 40 new starts, with another learned potential, offered DFT no further path. Paths that begin after some other reaction were refused.", "zero_point_terms": "They are harmonic, from the vibrations of 14 atoms at and around the reacting bonds, with all the others held."}, "known_errors": ["Where 17 saddles from the same search were set against experiments, mostly for small molecules on silicon and metals, r²SCAN+rVV10's energy from the gas was off by 0.38 eV on average (70% of their mean size), and too low in 16. Against seven measured activation energies of eliminations from silanes, halodisilanes and germanes in the gas, r²SCAN+rVV10 with zero-point terms was off by 0.18 eV on average (8%), and missed our mark on the changes between like reactions (0.28 eV off, or about 100% of their mean size). On those molecules ωB97M-V (7%) and CCSD(T) (5%) met our marks. The highest step of one atom's removal didn't predict the measured activation energies of eight whole etches of Si and SiO₂, and missed our mark. Three of those, all by halogens or their atoms, had a stage for which no path to a stable product was found, and the other five were off by 0.8 eV on average (about 80%).", "In a random 44 steps with a whole barrier, a harder search from another seed moved that by a mean 0.04 eV (3%), and lowered no highest saddle by over 0.05 eV, but in two it found only a barrier 0.3 or 0.5 eV (5 or 48%) higher. Of eight with a partial or stray path, it lowered one by 1.05 eV (75% of those barriers' mean). Of 11 with no barrier, it gave a saddle in one. ", "Energies are electronic ones, extrapolated to no smearing, with no zero-point, thermal or entropy terms and no spin–orbit coupling. They hold for this slab and coverage, and the slab's size wasn't varied for this case.", "Only this bond was searched, so the etchant may react more easily at another. "], "doubts": ["This is the flat monohydride, whereas a wafer that was last cleaned in HF is rougher and richer in H.", "Some of these results are doubtful; see the notes after them."], "reacting_bonds": {"mechanism_searched": "A search for the cleavage of just this bond found no path from the whole etchant and surface. So this one asked only for one F–F bond's parting beside it, and the equation tells what followed.", "how_the_search_began": "side on", "bonds_to_break": ["F81–F82"], "pairs_that_the_search_drew_together": ["Si49–F81", "Ge48–F82"], "bonds_free_to_break_or_stay": ["Si49–Ge48"]}, "outcome": "No barrier was found along this path. DFT followed it downhill to the reacted state. It starts 0.06 eV below the reactants apart, with the gas's nearest atom 2.9 Å from one of the surface's.", "values": [{"quantity": "barrier from the path's start to its end", "definition": "No saddle was found, in r²SCAN+rVV10. The other methods didn't test that.", "eV": {"r²SCAN+rVV10": 0.0}}, {"quantity": "reaction energy", "definition": "The energy of the path's end less that of the reactants apart. It's negative where the step releases energy. The product is the minimum in which this path ends, and may not be the lowest.", "eV": {"r²SCAN+rVV10": -5.8, "HSE06-D3(BJ)": -5.55, "rev-vdW-DF2": -5.62, "RPBE": -4.86, "ωB97M-V": -5.95}, "agreement": "The slab's 4 methods with dispersion agree on the sign, and span 0.40 eV, or 7% of r²SCAN+rVV10's value. RPBE, without dispersion, has the same sign as r²SCAN+rVV10.", "zero_point_term_to_add_eV": {"r²SCAN+rVV10": 0.04}}], "states": {"about": "All of these are r²SCAN+rVV10's, unless a key names another method. An atom's number is its place in the cell, and a bonded neighbour is any atom within about 1.3 times the sum of the covalent radii, which at a saddle can be a mere contact. Energies count from the surface before the step, with any arriving gas far away. Stiff vibrations are the harmonic ones above 1300 cm⁻¹, of the atoms around the reacting bonds alone. Bader's charges are left out where their basins were doubtful, and on a slab with covalent bonds between like atoms, where their signs can mislead. Löwdin's are on another scale, and are too positive by the electrons that their orbitals miss, as their mean shows. A slab's gap and edges are those of the whole thin slab at its k-points, surface states and underside included, so they aren't the material's own. Those points omit Γ, so they can overstate even the slab's gap, and serve only to compare states. Where a molecule has no bound empty level, its LUMO is a state of its box. The dipole is the whole cell's, and is positive where its positive end is on top.", "in_order": [{"state": "the surface before the step", "is": "a minimum", "lengths_Å": {"Si49–Ge48": 2.38}, "stiff_vibrations_per_cm": [2065, 2159, 2164], "bonded_neighbours_Å": {"Ge48": "Si49 2.38, Si56 2.39, Si36 2.39, Si33 2.41", "Si49": "H73 1.49, Ge48 2.38, Ge41 2.38, Ge52 2.44"}, "loewdin_charges_e": {"Ge48": -0.1, "Si49": 0.23, "mean of all atoms": 0.04}, "gap_eV": {"r²SCAN+rVV10": 1.69, "HSE06-D3(BJ)": 2.12}, "band_edges_from_the_vacuum_eV": {"r²SCAN+rVV10": {"highest_filled": -5.19, "lowest_empty": -3.5}, "HSE06-D3(BJ)": {"highest_filled": -5.43, "lowest_empty": -3.31}}, "dipole_e_Å": 0.04}, {"state": "the arriving gas", "is": "a molecule of F₂", "lengths_Å": {"F81–F82": 1.4}, "bonded_neighbours_Å": {"F81": "F82 1.40", "F82": "F81 1.40"}, "loewdin_charges_e": {"F81": 0.02, "F82": 0.02, "mean of all atoms": 0.02}, "homo_lumo_gap_eV": {"r²SCAN+rVV10": 4.73, "HSE06-D3(BJ)": 7.19}}, {"state": "the path's start", "is": "no minimum, but the point from which DFT's free relaxation began, as the potential's search placed it", "energy_eV": -0.06, "lengths_Å": {"F81–F82": 1.41, "Si49–F81": 4.42, "Ge48–F82": 5.34, "Si49–Ge48": 2.38}}, {"state": "the path's end", "is": "a minimum", "energy_eV": -5.8, "lengths_Å": {"F81–F82": 3.54, "Si49–F81": 4.72, "Ge48–F82": 3.08, "Si49–Ge48": 2.37}, "stiff_vibrations_per_cm": [1944, 2162, 2212], "bonded_neighbours_Å": {"Ge48": "Si49 2.37, Si56 2.38, Si36 2.39, Si33 2.41", "Si49": "H73 1.48, F82 1.65, Ge48 2.37, Ge41 2.38", "F81": "Si53 1.79, Si45 1.82", "F82": "Si49 1.65"}, "loewdin_charges_e": {"Ge48": -0.11, "Si49": 0.77, "F81": -0.4, "F82": -0.52, "mean of all atoms": 0.04}, "gap_eV": {"r²SCAN+rVV10": 1.45, "HSE06-D3(BJ)": 1.85}, "dipole_e_Å": -0.03, "other_bonds_since_the_reactants": "Si45–F81, Si49–F82 and Si53–F81 formed, and Si45–Si53 and Si49–Ge52 parted"}]}, "structures": {"about": "Positions in Å of the reacting groups and the atoms that hold them, with the vacuum along +z. The minima and saddles are r²SCAN+rVV10's. The slab is periodic in its plane, so two bonded atoms may be printed a cell apart.", "the path's start": "Si33 -0.01 5.45 12.47; Si36 2.73 2.71 12.24; Ge41 4.15 6.73 13.76; Si45 -1.43 6.88 13.72; Ge48 1.42 4.01 13.76; Si49 3.22 4.93 15.02; Ge52 4.95 3.20 15.00; Si53 7.67 5.95 14.96; Si56 0.49 2.17 14.98; H73 2.85 5.31 16.41; F81 0.29 5.76 18.21; F82 1.41 5.31 18.94", "the path's end": "Si33 0.04 5.41 12.43; Si36 2.76 2.70 12.27; Ge41 4.10 6.73 13.75; Si45 -1.19 7.03 13.61; Ge48 1.44 3.98 13.79; Si49 2.67 5.46 15.17; Ge52 4.84 3.30 15.12; Si53 7.16 5.70 15.22; Si56 0.50 2.15 14.99; H73 3.01 5.16 16.58; F81 -1.99 6.13 14.96; F82 1.49 6.59 15.42"}, "notes_on_the_results": {"doubts": ["By the path's end, Si45–Si53 and Si49–Ge52 parted too. The search didn't ask for that, and the energies include it."]}, "run_times": ["r²SCAN+rVV10 relaxation, with the learned potential PET-MAD choosing the steps, 6 runs (80 to 82 atoms): 28 to 68 s each on 16 vCPUs (AMD EPYC, AMD EPYC 9R45, Intel Xeon).", "r²SCAN+rVV10 single point, with a search for lower electronic states, 8 runs (80 to 82 atoms): 48 to 209 s each on 16 vCPUs (AMD EPYC, Intel Xeon).", "search for the step's paths with the learned potential PET-MAD and D3(BJ), 2 runs (82 atoms): 614 to 5,310 s each on 16 vCPUs (AMD EPYC).", "starts for a second search with the learned potential PET-MAD and D3(BJ), 2 runs (82 atoms): 160 to 297 s each on 8 vCPUs (AMD EPYC, Intel Xeon).", "searches for saddles and their ends with a learned potential, and not DFT, 2 runs (82 atoms): 116 to 221 s each on one shared H100.", "search for the lowest product with the learned potential PET-MAD and D3(BJ) (82 atoms): 228 s on 16 vCPUs (AMD EPYC).", "r²SCAN+rVV10 relaxation of a molecule in the DFT code, with the learned potential PET-MAD choosing the steps (2 atoms): 16 s on 8 vCPUs (AMD EPYC).", "r²SCAN+rVV10 single point of a molecule in the DFT code, with a search for lower electronic states (2 atoms): 18 s on 8 vCPUs (AMD EPYC).", "rev-vdW-DF2 single point of a molecule in the DFT code, with a search for lower electronic states (2 atoms): 8 s on 8 vCPUs (AMD EPYC).", "RPBE single point of a molecule in the DFT code, with a search for lower electronic states (2 atoms): 5 s on 8 vCPUs (AMD EPYC).", "HSE06-D3(BJ) single point of a molecule in the DFT code, with a search for lower electronic states (2 atoms): 14 s on 8 vCPUs (AMD EPYC).", "ωB97M-V single point of a molecule in the DFT code, with a search for lower electronic states (2 atoms): 33 s on 8 vCPUs (AMD EPYC).", "rev-vdW-DF2 single point, with a search for lower electronic states, 4 runs (80 to 82 atoms): 38 to 86 s each on 16 vCPUs (AMD EPYC, Intel Xeon).", "RPBE single point, with a search for lower electronic states, 4 runs (80 to 82 atoms): 27 to 123 s each on 16 vCPUs (AMD EPYC, Intel Xeon).", "HSE06-D3(BJ) single point, with a search for lower electronic states, 3 runs (80 to 82 atoms): 273 to 481 s each on 16 vCPUs (AMD EPYC, Intel Xeon).", "ωB97M-V single point, with a search for lower electronic states, 3 runs (80 to 82 atoms): 1,257 to 2,940 s each on 16 vCPUs (Intel Xeon).", "r²SCAN+rVV10 force constants by finite differences in the DFT code, 4 runs (80 to 82 atoms): 1,072 to 1,859 s each on 16 vCPUs (AMD EPYC 9755).", "r²SCAN+rVV10 force constants by finite differences in the DFT code (2 atoms): 20 s on 8 vCPUs (AMD EPYC).", "r²SCAN+rVV10 search for saddles and their ends in the DFT code, with the learned potential PET-MAD choosing the steps (82 atoms): 347 s on 16 vCPUs (Intel Xeon).", "HSE06-D3(BJ) single point, with a search for lower electronic states (80 atoms): 14 s on one H200.", "ωB97M-V single point, with a search for lower electronic states (80 atoms): 38 s on one H200.", "search for open lines to the bond with the learned potential PET-MAD and D3(BJ) (82 atoms): 472 s on 16 vCPUs (AMD EPYC).", "search for an intact product with the learned potential PET-MAD and D3(BJ) (82 atoms): 319 s on 16 vCPUs (AMD EPYC)."]}